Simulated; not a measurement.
{"formula": "Sr6BiFe(BO3)6", "space_group": "R-3", "property": "surface energy and band edges", "of": {"face": "(3 -2 -1 2)", "termination": "O, with O at 0.17 Å and O at 0.65 Å beneath it as cut"}, "method": {"name": "r²SCAN+U (U = 2.5 eV on Fe) on a slab", "program": "dft"}, "notes": ["The cut isn't flat, but goes round some atoms.", "The cut breaks 16.6 Sr–O (2.52 to 2.92 Å), 3.0 Fe–O (2.03 Å) and 1.5 Bi–O (2.36 Å) bonds per nm², for the two new faces together.", "With a U, the d or f electrons at a face may have several states, and no other was sought.", "The slab is bare and stoichiometric. A learned potential (PET-OMat) chose its cut and starting positions, from which r²SCAN+U relaxed it.", "The values leave out spin–orbit coupling.", "The remaining notes are on the crystal's structure and ground state.", "In our tests on oxides, the gap in r²SCAN with a U missed measured ones by 0.5 eV on average, and was about as often too wide as too narrow.", "r²SCAN+U can choose the wrong magnetic order, or give one to a crystal that really has none."], "caution": "Some of these results are doubtful; see the notes after them.", "values": {"surface_energy_J_per_m2": null, "ionisation_energy_eV": null, "electron_affinity_eV": null}, "structure": {"cell": {"a": 12.272, "c": 9.237}, "sites": [["Sr", "18f", 0.0428, 0.4706, 0.3056], ["Bi", "3a", 0, 0, 0], ["Fe", "3b", 0, 0, 0.5], ["B", "18f", 0.0573, 0.1951, 0.2435], ["O", "18f", 0.004, 0.2613, 0.1915], ["O", "18f", 0.0349, 0.8678, 0.156], ["O", "18f", 0.0433, 0.1588, 0.3876]], "relaxed_in": "r²SCAN+U (U = 2.5 eV on Fe)", "starting_structure": "a calculated one from the Materials Cloud three-dimensional crystals database, as copied in the data set Massive Atomic Diversity", "slab": {"atoms": 128, "thickness_A": 12.1, "surface_cell": {"a": 9.39, "b": 14.5, "gamma": 103.3}}}, "ground_state": {"method": "r²SCAN+U", "program": "dft", "energy_above_hull_meV_per_atom": 0, "magnetic_order": "ferromagnetic", "kind_of_order_is_decided_in_this_method": false}, "notes_on_the_results": {"notes": ["More than 3.5 Å below the face, neighbouring atoms move 0.5 Å against each other as the slab relaxes, so it may no longer be a piece of this crystal. So its figures are unreliable, and none is given as a value.", "The remaining notes are on the crystal's structure and ground state.", "The magnetic order is undecided, since the lowest states are too close to rank with confidence. The spins lie 7.7 Å or more apart and hardly couple, so they would be paramagnetic at all but the lowest temperatures."], "on_the_method": {"known_error": "None applies, since it gives no value."}}, "run_times": {"this_property": ["The learned potential PET-OMat, first guess at the structure, which DFT may not use (32 atoms): 12 s on 4 vCPUs (AMD EPYC).", "The learned potential PET-OMat, screening and relaxations of candidate slabs, 6 runs: from 13 s (at most 96 atoms) to 21 min (at most 200 atoms, 8 faces) on 16 vCPUs, summing to 49 min.", "r²SCAN+U relaxation in a fixed cell, 4 runs (spin-polarised, cell with vacuum): from 1.8 min (64 atoms, 6 k-points, 7 steps) to 31 min (256 atoms, 6 k-points, 7 steps) on 16 vCPUs (Intel Xeon), summing to 47 min.", "r²SCAN+U single point, 12 runs (spin-polarised): from 14 s (32 atoms, 48 k-points) to 20 min (96 atoms, 49 k-points, cell with vacuum) on 16 vCPUs, summing to 60 min.", "r²SCAN+U single point with band energies, 2 runs (spin-polarised): 9 s (32 atoms, 3×3×3 k-mesh, bands at 1 k-point) and 27 min (256 atoms, 8 k-points, bands at 11 k-points, cell with vacuum) on 16 vCPUs (Intel Xeon).", "HSE06 single point with band energies (32 atoms, 3×3×3 k-mesh, bands at 3 k-points, spin-polarised): 75 s on 16 vCPUs (AMD EPYC).", "HSE06 single point (160 atoms, 3 k-points, spin-polarised, cell with vacuum): 18 min on 16 vCPUs (Intel Xeon).", "Together these used 54 vCPU-hours.", "These runs were for 4 cuts of its faces together."]}}